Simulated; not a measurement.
{"formula": "RbEuPS4", "space_group": "P2_1/m", "property": "orbital make-up of the electronic states", "method": {"name": "r²SCAN+rVV10, with Löwdin's projections of the states", "program": "our DFT code", "known_error": "In our tests on 61 crystals, our DFT code and VASP agreed within 0.05 eV on a centre and 1 point on a share nine times in ten, but another choice of orbitals often changes a share by 10 to 60% of itself, and typically moves a centre by 0.1 eV, or by 0.3 for an early metal's d and 0.7 for a metal's p."}, "notes": ["Our DFT code projects the states on free atoms' orbitals, made orthogonal by Löwdin's method, and our own script averages over energy, so counts and shares are approximate.", "A shell's centre is the mean energy of the middle 80% of its filled states, over all its element's atoms, and its marks are the means around their 10% and 90% points. Its count includes its share of the bonds, so a formally empty shell has one too.", "Energies are from the valence-band top, and states are counted down to −12 eV, or −17 for Rb 4p, Eu 5d, P 3p and S 3p. A shell may have gaps between its marks, so its centre is a mean and needn't be a level. Weight in a distant band can pull a mark far out, and the centre too.", "The shares of the highest filled and the lowest empty state are means over any states that are degenerate with them. Those within 0.3 eV can differ, since a flatter band nearby can outweigh that state.", "The d shell of Eu is wide enough to take in part of the neighbours' states, so its weight in the filled states can be too high.", "These states are calculated without spin–orbit coupling, which would split Eu 4f and Rb 4p.", "The remaining notes are on the crystal's structure and ground state.", "r²SCAN can make the volume of a compound of divalent Eu 5% too small.", "r²SCAN puts europium's filled 4f states too high, so the real gap may be much wider than r²SCAN's.", "r²SCAN+rVV10 can choose the wrong magnetic order, or give one to a crystal that really has none."], "caution": "Some of these results are doubtful; see the notes after them.", "structure": {"cell": {"a": 6.363, "b": 6.645, "c": 9.046, "beta": 108.97}, "sites": [["Rb", "2e", 0.1976, 0.25, 0.4211], ["Eu", "2e", 0.281, 0.25, 0.9618], ["P", "2e", 0.6898, 0.25, 0.805], ["S", "2e", 0.8612, 0.25, 0.041], ["S", "2e", 0.8964, 0.25, 0.6746], ["S", "4f", 0.5127, 0.5026, 0.2398]], "relaxed_in": "r²SCAN+rVV10", "starting_structure": "a calculated one from the Open Quantum Materials Database"}, "values": {"filled_shells": {"Rb 4p": {"electrons_per_atom": 6.0, "centre_eV": -12.47, "lower_mark_eV": -12.5, "upper_mark_eV": -12.4}, "Eu 5d": {"electrons_per_atom": 1.3, "centre_eV": null, "lower_mark_eV": null, "upper_mark_eV": -2.9}, "Eu 4f": {"electrons_per_atom": 6.9, "centre_eV": -0.11, "lower_mark_eV": -0.2, "upper_mark_eV": -0.1}, "P 3p": {"electrons_per_atom": 2.8, "centre_eV": null, "lower_mark_eV": null, "upper_mark_eV": -6.7}, "S 3p": {"electrons_per_atom": 4.6, "centre_eV": -4.36, "lower_mark_eV": -7.4, "upper_mark_eV": -2.9}}, "shares_within_0.3_eV_of_the_valence_band_top_percent": {"Eu 4f": 98, "S 3p": 1, "Eu 5d": 1, "the rest": 1}, "shares_within_0.3_eV_of_the_conduction_band_bottom_percent": {"S 3p": 38, "Eu 5d": 12, "Eu 4f": 5, "P 3p": 1, "the rest": 45}, "shares_of_the_highest_filled_state_percent": {"Eu 4f": 96, "S 3p": 4}, "shares_of_the_lowest_empty_state_percent": {"S 3p": 33, "Eu 4f": 14, "Eu 5d": 13, "the rest": 39}, "other_spins_edge_below_the_valence_band_top_eV": 2.45, "other_spins_edge_above_the_conduction_band_bottom_eV": 0.01, "top_and_bottom_have_opposite_spins": false}, "ground_state": {"method": "r²SCAN+rVV10", "program": "our DFT code", "energy_above_hull_meV_per_atom": 0, "magnetic_order": "ferromagnetic", "kind_of_order_is_decided_in_this_method": false}, "notes_on_the_results": {"notes": ["Part of Eu 5d lies far down, among the s bands, which pull its lower mark down to −14.8 eV, and can pull its centre too, which comes out at −5.76 eV, so neither is given as a value.", "Part of P 3p lies far down, among the s bands, which pull its lower mark down to −14.9 eV, and can pull its centre too, which comes out at −9.77 eV, so neither is given as a value.", "The highest energy at which Rb 4p holds most of the states is −12.35 eV, and the next band begins 1.75 eV above that.", "The rest of the states lies in shells that aren't named, such as most elements' outer s, or in no orbital, as between the atoms. At the conduction-band bottom it is so large that the named shells are a poor description. Most metals' empty p shells aren't projected on, so their neighbours' counts and shares take in part of that weight.", "The remaining notes are on the crystal's structure and ground state.", "The magnetic order is undecided, since the lowest states are too close to rank with confidence."]}, "run_times": {"this_property": ["Our DFT code, r²SCAN+rVV10 single point with density of states (14 atoms, 100 k-points, 567-point k-mesh for the density of states, spin-polarised): 1.7 min on 16 vCPUs (Intel Xeon)."]}}